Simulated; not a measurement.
{"formula": "AgZr2(PO4)3", "space_group": "R-3c", "property": "point defect", "of": {"defect": "O vacancy", "site": ["O", "36f", 0.0156, 0.1992, 0.1951]}, "method": {"name": "DD-RSH-CAM supercell at one k-point, with the atoms held where r²SCAN left them after a search in PBEsol, and corrected for its size", "program": "VASP 6.6.1, with our DFT code for the band gap and the permittivities, and pydefect 0.10.1 for the correction", "known_error": "Seven anion vacancies' levels were 0.2 eV from measured ones on average."}, "notes": ["The exact exchange is cut off at 7.2 Å, the radius of a sphere of the supercell's volume, but the nearest images lie only 9.2 Å apart. A bond's or an ion's electrons spread over an Å or two, so they partly exchange with their own copies, which lowers the valence band, and can put a level in DD-RSH-CAM too high in the gap by perhaps 0.2 eV.", "The remaining notes are on the crystal's structure and ground state.", "r²SCAN puts Cu's and Ag's filled d levels too high, so such a compound's gap is typically 0.8 to 1.5 eV too narrow, and can close."], "caution": "Some of these results are doubtful; see the notes after them.", "structure": {"cell": {"a": 8.877, "c": 22.802}, "sites": [["Ag", "6b", 0, 0, 0], ["Zr", "12c", 0, 0, 0.1449], ["P", "18e", 0.2896, 0, 0.25], ["O", "36f", 0.0156, 0.1992, 0.1951], ["O", "36f", 0.0248, 0.1957, 0.9127]], "relaxed_in": "r²SCAN", "starting_structure": "a calculated one from the Materials Cloud three-dimensional crystals database, as copied in the data set Massive Atomic Diversity"}, "values": {"stable_charges": null, "transition_levels": null}, "ground_state": {"method": "r²SCAN", "program": "our DFT code", "energy_above_hull_meV_per_atom": 0, "magnetic_order": "none"}, "notes_on_the_results": {"notes": ["Charges from +2 to −4 were calculated, in a supercell of 108 atoms whose images lie 9.2 Å apart. There, at one mean-value k-point, away from Γ, VASP relaxed 17 defect structures with PBEsol, and then, with r²SCAN, the best at each charge that the defect held. A relaxation stops, often at its first step in the second functional, once it is predicted to gain under 4 meV more in the first or 8 meV in the second, and that gain is counted. One that runs out of steps may have up to 50 meV left. The size correction (after Kumagai and Oba) uses a static permittivity taken as 10.0 to 14.7 by axis. In our DFT code's perturbation theory with r²SCAN a polar vibration is too near zero in frequency to fix the permittivity, and that vibration is taken as real and very soft. Of two sites it is on the one that is lowest at a charge of +2, by 1.14 eV in PBEsol. Its other charges were started only there, and on another site its levels may differ.", "VASP then ran DD-RSH-CAM on seven of the defect's structures and on the perfect cell, with the atoms held. Those are the states that were stable in r²SCAN or might become so, and the hybrid hasn't tested any other charge. The valence-band top is the perfect cell's highest level, moved by r²SCAN's step from its k-point to the true top, and the gap of 8.3 eV is DD-RSH-CAM's by our DFT code. DD-RSH-CAM's share of exact exchange falls from 100% at short range to 33% at long range, which is the inverse of the crystal's electronic permittivity, and is half way between at 0.4 Å. Where a band edge is made of d levels whose shell isn't full, DD-RSH-CAM's gap can be far too wide: by 1 to 3 eV in the monoxides from MnO to NiO (Liu et al., 2020, J. Phys.: Condens. Matter 32, 015502). In our tests it is 0.7 eV too wide in TiO₂, whose shell is empty, and in LiCoO₂, whose cobalt has no moment, it is 6.5 eV where HSE06 gives 4.2.", "Its levels in DD-RSH-CAM aren't settled, since the exact exchange reaches too far for a supercell of this shape.", "Counting from the valence-band top, the study from r²SCAN's energies, in HSE06's gap of 5.8 eV, has (+2/0) at 2.37 eV; (0/−1) at 4.61 eV; (−1/−3) at 5.26 eV; (−3/−4) at 5.47 eV. That puts (+2/0) 3.45 eV, (0/−1) 1.21 eV, (−1/−3) 0.55 eV and (−3/−4) 0.34 eV below HSE06's conduction-band bottom. Not all of that study's levels are settled.", "These further numbers aren't settled. By DD-RSH-CAM's own states, at +2, +1, 0, −1, −2, −3 and −4, (+2/0) lies 4.00 eV below the conduction-band bottom, (0/−1) lies 1.81 eV below the conduction-band bottom, (−1/−2) lies 0.99 eV below the conduction-band bottom, (−2/−3) lies 0.93 eV below the conduction-band bottom and (−3/−4) lies 0.62 eV below the conduction-band bottom."]}, "run_times": {"this_property": ["Our DFT code, r²SCAN DFPT permittivity and Born charges with their ground state (36 atoms, 25 k-points, further k-points of its own for the field's response): 28 s on 16 vCPUs (AMD EPYC).", "Our DFT code, RPA@r²SCAN dielectric matrix at one q-point with its ground state (36 atoms, 1 k-point, 2,164 empty bands, 100 eV screening cutoff): 34 s on 16 vCPUs (AMD EPYC).", "Our DFT code, DD-RSH-CAM single point (36 atoms, 16 k-points): 80 s on 16 vCPUs (AMD EPYC).", "Our DFT code, r²SCAN single point (36 atoms, 25 k-points): 16 s on 4 vCPUs (Intel Xeon).", "Our DFT code, HSE06 single point (36 atoms, 16 k-points): 55 s on 16 vCPUs (AMD EPYC).", "Our DFT code, r²SCAN single point with band energies (36 atoms, 50 k-points, bands at 4 k-points): 8 s on 16 vCPUs (AMD EPYC).", "Our DFT code, r²SCAN DFPT Γ-point phonons, permittivity and Born charges with their ground state (36 atoms, 25 k-points, further k-points of its own for the field's response): 99 s on 16 vCPUs (AMD EPYC).", "pydefect, finite-size charge corrections, 28 runs: 2 to 4 s each on 4 vCPUs (AMD EPYC), summing to 69 s.", "Its runs, timed or not, include those on the perfect crystal, and the semilocal search for the defect's structures."]}}